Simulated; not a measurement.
{"formula": "Ba2CaIn2P4", "space_group": "C2/m", "property": "electric field gradients and quadrupole couplings", "method": {"name": "r²SCAN+rVV10", "program": "dft", "known_error": "In our tests on 74 crystals, 83 quadrupole couplings of various elements lay typically 10% from the measured ones, and within 25% four times in five, though small ones can be far off."}, "notes": ["The gradients are for atoms at rest. Vzz is the tensor's principal value of largest size. A coupling is the size of eQVzz/h, for the isotope's tabulated quadrupole moment Q (Stone, IAEA, INDC(NDS)-0833, 2021). A site's number counts its element's sites in the structure's order.", "Spin–orbit coupling is left out, which can move the gradients at and beside In. In our tests it moved some heavy elements' by next to nothing, and Bi's in Bi₂Se₃ by over half."], "caution": "Some of these results are doubtful; see the notes after them.", "structure": {"cell": {"a": 16.009, "b": 4.176, "c": 7.614, "beta": 108.73}, "sites": [["Ba", "4i", 0.1219, 0, 0.5464], ["Ca", "2a", 0, 0, 0], ["In", "4i", 0.3339, 0, 0.0098], ["P", "4i", 0.2141, 0, 0.2025], ["P", "4i", 0.4807, 0, 0.254]], "relaxed_in": "r²SCAN+rVV10", "starting_structure": "a calculated one from the Alexandria database"}, "values": {"sites": {"Ba": {"Vzz_1e21_V_per_m2": -2.96, "asymmetry": 0.18, "isotope": "137Ba", "quadrupole_coupling_size_MHz": 16.9, "highest_NQR_line_MHz": 8.5}, "Ca": {"Vzz_1e21_V_per_m2": 4.6, "asymmetry": 0.05, "isotope": "43Ca", "quadrupole_coupling_size_MHz": 4.54, "highest_NQR_line_MHz": 0.972}, "In": {"Vzz_1e21_V_per_m2": -10.3, "asymmetry": 0.96, "Vzz_axis": "towards a neighbouring P", "isotope": "115In", "quadrupole_coupling_size_MHz": 193, "highest_NQR_line_MHz": 29.6}, "P1": {"Vzz_1e21_V_per_m2": 2.71, "asymmetry": 0.99}, "P2": {"Vzz_1e21_V_per_m2": 8.22, "asymmetry": 0.02}}}, "ground_state": {"method": "r²SCAN+rVV10", "program": "dft", "energy_above_hull_meV_per_atom": 12, "magnetic_order": "none"}, "notes_on_the_results": {"notes": ["By Löwdin's projections, In's p orbital along the axis of Vzz holds 0.63 electrons, and the two across it 0.58 each on average. These counts move charge from anions to cations, so they compare only between sites with like neighbours, and to about 0.03 electron. In our tests an imbalance of under 0.2 electron followed the gradient poorly.", "Where the asymmetry is near 1, Vzz's sign and axis say little.", "The remaining notes are on the crystal's structure and ground state.", "At its size, the gap in r²SCAN+rVV10 is typically 20 to 40% too narrow, by our tests, and can be under half the real one."]}, "run_times": {"this_property": ["r²SCAN+rVV10 single point with electric field gradients (9 atoms, 160 k-points): 16 s on 4 vCPUs (AMD EPYC).", "r²SCAN+rVV10 single point (9 atoms, 160 k-points): 15 s on 4 vCPUs (AMD EPYC).", "Together these used 2.1 vCPU-minutes."]}}